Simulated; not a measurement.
{"formula": "Eu3BeO5", "space_group": "Pnma", "property": "Bader charges", "method": {"name": "r²SCAN, with Bader's analysis of the density", "program": "our DFT code", "known_error": "In our tests on over 100 crystals, our DFT code's and VASP's mean charges of an element differed by 0.01 e in the median, and by about 0.3 e at most, in perchlorates, where our DFT code's match a calculation with all the electrons."}, "notes": ["Sites are numbered by element in the order of the structure's list, and are given only where an element's atoms differ by 0.05 e or more.", "A Bader charge is not an oxidation state: in a salt it's usually smaller, and in an alloy it also counts how the atoms share the space.", "Our own script averages the atoms' charges, and gives any maximum of the density on a bond between two like atoms of a non-metal or metalloid to those atoms.", "Electrons between the atoms, as in an electride, count as an atom's unless the density has a maximum there.", "The remaining notes are on the crystal's structure and ground state.", "A measured crystal that otherwise matches it is reported with a distortion to a lower symmetry, which the calculated one lacks.", "r²SCAN can make the volume of a compound of divalent Eu 5% too small. It also binds trivalent Eu too weakly, by about 0.6 eV for each Eu atom beyond its usual error, in our test against measurement.", "r²SCAN can choose the wrong magnetic order in a metal."], "caution": "The crystal's structure or ground state is in some doubt; see the notes after the results.", "structure": {"cell": {"a": 9.437, "b": 7.171, "c": 6.49}, "sites": [["Eu", "4c", 0.0221, 0.25, 0.0921], ["Eu", "8d", 0.1718, 0.0212, 0.5813], ["Be", "4c", 0.3981, 0.25, 0.8072], ["O", "4c", 0.2248, 0.25, 0.8636], ["O", "4c", 0.2778, 0.25, 0.3379], ["O", "4c", 0.4892, 0.25, 0.0216], ["O", "8d", 0.0689, 0.5564, 0.1948]], "relaxed_in": "r²SCAN", "starting_structure": "a measured one from the Crystallography Open Database"}, "values": {"mean_charges_e": {"Eu": 1.9, "Be": 1.74, "O": -1.49}, "charges_of_unlike_sites_e": {"Eu1": 1.98, "Eu2": 1.86, "O1": -1.51, "O2": -1.4, "O3": -1.49, "O4": -1.52}, "mean_basin_volumes_Å3": {"Eu": 14.9, "Be": 1.3, "O": 12.7}}, "ground_state": {"method": "r²SCAN", "program": "our DFT code", "energy_above_hull_meV_per_atom": 0, "magnetic_order": "ferromagnetic"}, "notes_on_the_results": {"notes": ["The remaining notes are on the crystal's structure and ground state.", "The crystal's relaxation began in space group P2_1/c with 36 atoms in the primitive cell, and ended within 0.03 Å of the higher symmetry of space group Pnma.", "Its Eu has a moment of about 6 μB, which marks it as trivalent, or nearly so. The real trivalent ion has no moment in its ground state, since its orbital moment, which is left out here, cancels its spin. r²SCAN also puts its one empty majority-spin 4f level at or just above the Fermi level, which closes any real gap or makes it far too narrow.", "r²SCAN puts europium's filled 4f states too high, which often closes a gap, and then makes its magnetic order unreliable. In that functional the crystal's electrons nearly fill whole bands, so the real one may well be a semiconductor."]}, "run_times": {"this_property": ["Our DFT code, r²SCAN single point with Bader charges (36 atoms, 200 k-points, spin-polarised): 3.9 min on 16 vCPUs (AMD EPYC)."]}}